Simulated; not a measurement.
{"subject": "Diffusion of Ge in place of Al, with one Al vacancy, along the (211) twin boundary of CuAl2 (θ phase)", "series": ["Vacancies, alone or with a guest, diffusing along the (211) twin boundary of CuAl2 (θ phase), in which the moving element changes", "Diffusion of Ge in place of Al, with one Al vacancy, along grain boundaries of CuAl2 (θ phase), in which the boundary changes"], "method": "Plane-wave PAW r²SCAN, at a cutoff of 450 eV, with no spin–orbit coupling, zero-point energy, tunnelling or entropy. The periodic cell has 144 sites and one defect, 8.4 Å from its images. Its size is fixed, as are the atoms at its second boundary, 14.1 Å away. The perfect crystal's cell has 96 sites, and meshes that are about as dense. A learned potential proposed the defect's forms and the hops between them, some of several atoms at once, within about 4.5 Å of the boundary. An optimiser of ours then relaxed on r²SCAN's forces the forms that might be lowest, and the forms and saddles of the lowest routes, aiming at 0.03 eV/Å, on 5 k-points and with a Gaussian smearing of 0.25 eV. Those runs had no spin. It passed by those of the host's hops that the potential, corrected by the case's DFT results, put about 0.3 eV or more under their route's top. For some lesser hop it found only a path that stays under the route's top, and no saddle. Hops in which atoms pass from site to site in a ring round the cell, or that take an antisite about half its width from the rest of the defect, were left out. Each relaxed hop was traced from end to end, in steps that move no atom by more than about 1 Å, so a short one may have no points but its ends and its top. No frequencies were calculated. Each energy is a single point on 27 k-points, with a search for lower electronic states, extrapolated from a smearing of 0.15 eV. There the program solves a few k-points and interpolates to the rest, and the search's trials take a coarser mesh. The other methods are such single points on r²SCAN's deciding structures, on 27 k-points, scaled to their own volume of CuAl2: PBEsol (360 eV, lengths × 1.0011) and RPBE (360 eV, lengths × 1.0199). Lengths, charges and moments are r²SCAN's. A route is a chain of hops that carries Ge on without end, at least partly along the named direction, and its migration barrier is its highest point over that defect's lowest form. A guest and its vacancy or extra atom travel together, within about half the cell's width, so routes on which they part are left out. Of the host's atoms only Al was sent from site to site, so forms and routes with antisites weren't sought, though any that turned up count. They could raise or lower the barrier. Each migration barrier counts from the lowest state in its own cell, so where the boundary binds the mover it can have a higher one than the crystal and still carry more.", "known_errors": "In random cases without a gap, a second search, twice as hard and on another potential, changed the easiest direction's value by 0.03 eV on average (2% of the mean value), and by over 0.1 eV in 4 of 32, and the other direction's by 0.02 eV on average (1% of the mean value), and by over 0.1 eV in 3 of 32. In tests, mostly of metals' grain boundaries, a new search in a cell of about twice the area changed the easiest direction's value by 0.15 eV on average (8% of the mean value), and by over 0.1 eV in 7 of 12, and the other direction's by 0.13 eV on average (6% of the mean value), and by over 0.1 eV in 3 of 11. One ordered boundary or interface at 0 K isn't a real one, which is more disordered and has many routes. ", "lab_check": "Too few measurements could be compared to pass or fail our migration barriers in conducting compounds. The mean error of r²SCAN was 1.56 eV for 3 loosely measured activation energies of guests in films of TiN (205% of their size, with all of ours too high). Such measurements disagree widely, and a film may have open gaps between its grains.", "clean_boundary": {"method": "r²SCAN", "crystal": "θ phase", "disorientation_deg": 68.16, "energy_J_m2": 0.283, "excess_volume_A": -0.0, "work_of_separation_J_m2": 2.2, "roomiest_hole_radius_A": 2.11, "roomiest_hole_radius_in_the_bulk_A": 1.85, "repeat_in_coincidence_cells": 1, "found_by": "A search of 873 trials on interatomic potentials, ranked by the learned PET-MAD, varied the grains' slide, the boundary's number of atoms and its repeat, at the crystal's composition. r²SCAN relaxed the lowest candidates, and this is the lowest of those that ended soundly, or the simplest that ties with it."}, "doubts": ["At the boundary a lone Al vacancy's lowest form has antisites in r²SCAN. Those weren't sought systematically beside the guest, so the pair may be only metastable, and its values don't compare with that vacancy's."], "in_the_perfect_crystal": [{"defect": "Ge in place of Al, with one Al vacancy", "searched": {"PET-MAD": {"starts": 122, "forms": 22, "paths": 60}, "r²SCAN": {"forms": 9, "paths": 3, "further_tops_looked_at": 3}}, "forms": [{"form": "A", "Ge": {"neighbours_A": {"Cu": [2.53, 2.58, 2.58, 2.59], "Al": [2.58, 2.86, 2.93, 3.09, 3.12, 3.14, 3.14, 3.25, 3.3, 3.32]}, "next_atom_beyond_those_A": 4.14, "Voronoi_volume_A3": 16.6, "from_the_nearest_Al_site_A": 0.12, "Bader_charge_e": -0.68}, "emptiest_Al_site_before_it_was_emptied": {"neighbours_A": {"Cu": [2.56, 2.56, 2.56, 2.56], "Al": [2.7, 2.85, 2.85, 3.07, 3.07, 3.07, 3.07, 3.19, 3.19, 3.19, 3.19]}, "next_atom_beyond_those_A": 4.24, "Voronoi_volume_A3": 15.6}, "nearest_atom_to_that_site_now_A": 2.58, "Ge_to_that_A": 2.96, "over_the_lowest_form_eV": {"r²SCAN": 0.0}}, {"form": "B", "Ge": {"neighbours_A": {"Cu": [2.52, 2.52, 2.6, 2.61], "Al": [2.61, 2.91, 3.01, 3.01, 3.17, 3.18, 3.21, 3.21, 3.24, 3.24]}, "next_atom_beyond_those_A": 4.17, "Voronoi_volume_A3": 16.6, "from_the_nearest_Al_site_A": 0.11, "Bader_charge_e": -0.57}, "emptiest_Al_site_before_it_was_emptied": {"neighbours_A": {"Cu": [2.56, 2.56, 2.56, 2.56], "Al": [2.7, 2.85, 2.85, 3.07, 3.07, 3.07, 3.07, 3.19, 3.19, 3.19, 3.19]}, "next_atom_beyond_those_A": 4.24, "Voronoi_volume_A3": 15.6}, "nearest_atom_to_that_site_now_A": 2.56, "Ge_to_that_A": 2.78, "over_the_lowest_form_eV": {"r²SCAN": 0.02}}, {"form": "C", "Ge": {"neighbours_A": {"Cu": [2.52, 2.52, 2.59, 2.59], "Al": [2.61, 2.85, 2.85, 3.1, 3.1, 3.13, 3.13, 3.22, 3.25, 3.27]}, "next_atom_beyond_those_A": 4.2, "Voronoi_volume_A3": 15.9, "from_the_nearest_Al_site_A": 0.05, "Bader_charge_e": -0.7}, "emptiest_Al_site_before_it_was_emptied": {"neighbours_A": {"Cu": [2.56, 2.56, 2.56, 2.56], "Al": [2.7, 2.85, 2.85, 3.07, 3.07, 3.07, 3.07, 3.19, 3.19, 3.19, 3.19]}, "next_atom_beyond_those_A": 4.24, "Voronoi_volume_A3": 15.6}, "nearest_atom_to_that_site_now_A": 2.58, "Ge_to_that_A": 3.19, "over_the_lowest_form_eV": {"r²SCAN": 0.02}}, {"form": "D", "Ge": {"neighbours_A": {"Cu": [2.56, 2.56, 2.58, 2.58], "Al": [2.59, 2.9, 2.95, 3.04, 3.04, 3.09, 3.09, 3.18, 3.19, 3.32, 3.32]}, "next_atom_beyond_those_A": 4.14, "Voronoi_volume_A3": 15.7, "from_the_nearest_Al_site_A": 0.1, "Bader_charge_e": -0.65}, "emptiest_Al_site_before_it_was_emptied": {"neighbours_A": {"Cu": [2.56, 2.56, 2.56, 2.56], "Al": [2.7, 2.85, 2.85, 3.07, 3.07, 3.07, 3.07, 3.19, 3.19, 3.19, 3.19]}, "next_atom_beyond_those_A": 4.24, "Voronoi_volume_A3": 15.6}, "nearest_atom_to_that_site_now_A": 2.59, "Ge_to_that_A": 4.98, "over_the_lowest_form_eV": {"r²SCAN": 0.09}}, {"form": "E", "Ge": {"neighbours_A": {"Cu": [2.57, 2.57, 2.57, 2.58], "Al": [2.6, 2.89, 2.9, 3.08, 3.08, 3.09, 3.09, 3.2, 3.21, 3.31, 3.31]}, "next_atom_beyond_those_A": 4.18, "Voronoi_volume_A3": 15.8, "from_the_nearest_Al_site_A": 0.05, "Bader_charge_e": -0.64}, "emptiest_Al_site_before_it_was_emptied": {"neighbours_A": {"Cu": [2.56, 2.56, 2.56, 2.56], "Al": [2.7, 2.85, 2.85, 3.07, 3.07, 3.07, 3.07, 3.19, 3.19, 3.19, 3.19]}, "next_atom_beyond_those_A": 4.24, "Voronoi_volume_A3": 15.6}, "nearest_atom_to_that_site_now_A": 2.58, "Ge_to_that_A": 5.84, "over_the_lowest_form_eV": {"r²SCAN": 0.13}}], "main_hops": [{"hop": 1, "between_forms": ["B", "B"], "atoms_that_move_A": [["Ge", 2.71]], "Ge_at_the_top": {"neighbours_A": {"Cu": [2.31, 2.32]}, "next_atom_beyond_those_A": 2.72, "Voronoi_volume_A3": 19.2, "Bader_charge_e": -0.37}, "top_over_its_two_ends_eV": {"r²SCAN": [0.58, 0.58]}, "top_over_the_lowest_form_eV": {"r²SCAN": 0.6}}, {"hop": 2, "between_forms": ["E", "D"], "atoms_that_move_A": [["Al", 2.62]], "Al_at_the_top": {"neighbours_A": {"Cu": [2.33, 2.33]}, "next_atom_beyond_those_A": 2.77, "Voronoi_volume_A3": 18.9, "Bader_charge_e": 1.24}, "top_over_its_two_ends_eV": {"r²SCAN": [0.55, 0.59]}, "top_over_the_lowest_form_eV": {"r²SCAN": 0.68}}], "lowest_route_in_any_direction": {"hops_in_a_repeat": 10, "repeat_A": 4.8, "highest_hop": 2, "migration_barrier_eV": {"r²SCAN": 0.68, "PBEsol": 0.59, "RPBE": 0.59}}}], "at_the_boundary": [{"defect": "Ge in place of Al, with one Al vacancy", "searched": {"PET-MAD": {"starts": 700, "forms": 301, "paths": 692}, "r²SCAN": {"forms": 19, "paths": 11, "further_tops_looked_at": 22}}, "forms": [{"form": "A", "Ge": {"height_A": 0.48, "neighbours_A": {"Cu": [2.56, 2.56, 2.59, 2.6], "Al": [2.63, 2.68]}, "next_atom_beyond_those_A": 2.96, "Voronoi_volume_A3": 17.9, "from_the_nearest_Al_site_A": 0.33}, "emptiest_Al_site_before_it_was_emptied": {"height_A": 1.32, "neighbours_A": {"Cu": [2.46, 2.49, 2.55, 2.56], "Al": [2.63, 2.86, 2.87, 3.06, 3.06, 3.07, 3.09]}, "next_atom_beyond_those_A": 3.13, "Voronoi_volume_A3": 15.5}, "nearest_atom_to_that_site_now_A": 2.3, "Ge_to_that_A": 2.3, "over_the_lowest_form_eV": {"r²SCAN": 0.0}}, {"form": "B", "Ge": {"height_A": 0.93, "neighbours_A": {"Cu": [2.44, 2.5, 2.59], "Al": [2.65, 2.68, 2.7, 2.8, 2.93]}, "next_atom_beyond_those_A": 3.12, "Voronoi_volume_A3": 16.4, "from_the_nearest_Al_site_A": 0.13}, "emptiest_Al_site_before_it_was_emptied": {"height_A": 1.49, "neighbours_A": {"Cu": [2.57, 2.61, 2.64, 2.71], "Al": [2.64, 2.74, 2.86, 2.93, 2.98, 2.99, 3.0, 3.11, 3.2, 3.2]}, "next_atom_beyond_those_A": 3.93, "Voronoi_volume_A3": 15.4}, "nearest_atom_to_that_site_now_A": 2.38, "Ge_to_that_A": 2.91, "over_the_lowest_form_eV": {"r²SCAN": 0.06}}, {"form": "C", "Ge": {"height_A": 0.82, "neighbours_A": {"Cu": [2.43, 2.55, 2.62], "Al": [2.63, 2.64, 2.87, 2.92, 2.98]}, "next_atom_beyond_those_A": 3.16, "Voronoi_volume_A3": 17.5, "from_the_nearest_Al_site_A": 0.23, "Bader_charge_e": -0.86}, "emptiest_Al_site_before_it_was_emptied": {"height_A": 1.02, "neighbours_A": {"Cu": [2.46, 2.5, 2.55, 3.09], "Al": [2.7, 2.75, 2.9, 2.91, 2.98]}, "next_atom_beyond_those_A": 3.12, "Voronoi_volume_A3": 16.0}, "nearest_atom_to_that_site_now_A": 2.29, "Ge_to_that_A": 2.47, "over_the_lowest_form_eV": {"r²SCAN": 0.15}}, {"form": "D", "Ge": {"height_A": 1.35, "neighbours_A": {"Cu": [2.52, 2.57, 2.57], "Al": [2.66, 2.81, 2.91, 2.95, 3.0, 3.05]}, "next_atom_beyond_those_A": 3.23, "Voronoi_volume_A3": 17.5, "from_the_nearest_Al_site_A": 0.06, "Bader_charge_e": -0.7}, "emptiest_Al_site_before_it_was_emptied": {"height_A": 0.72, "neighbours_A": {"Cu": [2.45, 2.52, 2.67, 2.71], "Al": [2.63, 2.74, 2.75, 2.83, 3.05, 3.06, 3.08, 3.2, 3.22]}, "next_atom_beyond_those_A": 3.81, "Voronoi_volume_A3": 15.4}, "nearest_atom_to_that_site_now_A": 2.22, "Ge_to_that_A": 2.78, "over_the_lowest_form_eV": {"r²SCAN": 0.22}}, {"form": "E", "Ge": {"height_A": 0.75, "neighbours_A": {"Cu": [2.44, 2.68, 2.85, 2.92], "Al": [2.62, 2.62, 2.7, 2.96, 3.04, 3.08]}, "next_atom_beyond_those_A": 3.27, "Voronoi_volume_A3": 17.4, "from_the_nearest_Al_site_A": 0.27}, "emptiest_Al_site_before_it_was_emptied": {"height_A": 1.36, "neighbours_A": {"Cu": [2.51, 2.59, 2.6], "Al": [2.75, 2.83, 2.89, 2.91, 2.94, 3.04, 3.04, 3.06]}, "next_atom_beyond_those_A": 3.24, "Voronoi_volume_A3": 16.5}, "nearest_atom_to_that_site_now_A": 2.53, "Ge_to_that_A": 2.74, "over_the_lowest_form_eV": {"r²SCAN": 0.44}}, {"form": "F", "Ge": {"height_A": 0.9, "neighbours_A": {"Cu": [2.48, 2.52, 2.56], "Al": [2.67, 2.69, 2.7, 2.85, 2.87, 3.06]}, "next_atom_beyond_those_A": 3.18, "Voronoi_volume_A3": 15.5, "from_the_nearest_Al_site_A": 0.12, "Bader_charge_e": -1.07}, "emptiest_Al_site_before_it_was_emptied": {"height_A": 1.36, "neighbours_A": {"Cu": [2.51, 2.59, 2.6], "Al": [2.75, 2.83, 2.89, 2.91, 2.94, 3.04, 3.04, 3.06]}, "next_atom_beyond_those_A": 3.24, "Voronoi_volume_A3": 16.5}, "nearest_atom_to_that_site_now_A": 2.51, "Ge_to_that_A": 4.05, "over_the_lowest_form_eV": {"r²SCAN": 0.57}}], "main_hops": [{"hop": 1, "between_forms": ["D", "E"], "atoms_that_move_A": [["Ge", 2.69]], "Ge_at_the_top": {"height_A": 1.13, "neighbours_A": {"Cu": [2.37], "Al": [2.5, 2.59, 2.6]}, "next_atom_beyond_those_A": 2.86, "Voronoi_volume_A3": 18.8}, "top_over_its_two_ends_eV": {"r²SCAN": [0.56, 0.35]}, "top_over_the_lowest_form_eV": {"r²SCAN": 0.79}}, {"hop": 2, "between_forms": ["F", "C"], "atoms_that_move_A": [["Al", 2.86]], "Al_at_the_top": {"height_A": 0.95, "neighbours_A": {"Cu": [2.35, 2.91], "Al": [2.65, 2.69, 2.82, 2.83], "Ge": [2.67]}, "next_atom_beyond_those_A": 3.24, "Voronoi_volume_A3": 19.4, "Bader_charge_e": 0.63}, "top_over_its_two_ends_eV": {"r²SCAN": [0.34, 0.76]}, "top_over_the_lowest_form_eV": {"r²SCAN": 0.91}}, {"hop": 3, "between_forms": ["one that isn't listed", "one that isn't listed"], "atoms_that_move_A": [["Al", 2.36]], "Al_at_the_top": {"height_A": 0.05, "neighbours_A": {"Cu": [2.39, 2.96], "Al": [2.62, 2.65, 2.88, 2.95], "Ge": [2.96]}, "next_atom_beyond_those_A": 3.24, "Voronoi_volume_A3": 19.3, "Bader_charge_e": 0.55}, "top_over_the_lowest_form_eV": {"r²SCAN": 0.95}}], "lowest_route_along_[01-1]": {"hops_in_a_repeat": 15, "repeat_A": {"[01-1]": 0.84, "normal to [01-1]": 4.8}, "highest_hop": 3, "migration_barrier_eV": {"r²SCAN": 0.95, "PBEsol": 0.83, "RPBE": 0.8}}, "lowest_route_along_the_normal_to_[01-1]": {"hops_in_a_repeat": 15, "repeat_A": {"[01-1]": 0.84, "normal to [01-1]": 4.8}, "highest_hop": 3, "migration_barrier_eV": {"r²SCAN": 0.95, "PBEsol": 0.83, "RPBE": 0.8}}}], "result": {"in the perfect crystal": {"migration_barrier_eV": {"r²SCAN": 0.68, "PBEsol": 0.59, "RPBE": 0.59}}, "along [01-1]": {"migration_barrier_eV": {"r²SCAN": 0.95, "PBEsol": 0.83, "RPBE": 0.8}}, "along the normal to [01-1]": {"migration_barrier_eV": {"r²SCAN": 0.95, "PBEsol": 0.83, "RPBE": 0.8}}, "segregation_energy_eV_negative_if_bound": {"r²SCAN": -0.64, "PBEsol": -0.61, "RPBE": -0.59}, "easiest_top_over_the_lowest_state_in_the_perfect_crystal_eV": {"r²SCAN": 0.31, "PBEsol": 0.22, "RPBE": 0.21}, "easiest_direction_less_the_perfect_crystal_eV": {"r²SCAN": 0.26, "PBEsol": 0.24, "RPBE": 0.21}, "agreement": "The methods agree on the sign. In r²SCAN, PBEsol and RPBE the migration barrier is higher along the boundary. They span 0.05 eV, or 19% of the largest.", "with_the_segregation_energy_counted": {"about": "That difference plus the segregation energy is the change in the activation energy of the flux that this defect carries, while it's dilute and in equilibrium with the perfect crystal. A strongly bound one soon fills its sites, and then gains less. Another defect may carry more.", "easiest_direction_less_the_perfect_crystal_eV": {"r²SCAN": -0.38, "PBEsol": -0.37, "RPBE": -0.38}, "agreement": "The methods agree on the sign. In r²SCAN, PBEsol and RPBE that flux has a lower activation energy along the boundary. They span 0.01 eV, or 3% of the largest."}, "log10_rates": {"about": "The common logarithm of (kT/h) exp(−E/kT), per second, with that migration barrier as E. The prefactor is assumed, and entropies and correlation are left out, so it may be off by a few powers of ten. It's for a defect that is already there.", "at_100_C": {"easiest direction": {"r²SCAN": 0.1, "PBEsol": 1.7, "RPBE": 2.1, "spread": 2.0}, "perfect crystal": {"r²SCAN": 3.7, "PBEsol": 4.9, "RPBE": 4.9, "spread": 1.2}}, "at_400_C": {"easiest direction": {"r²SCAN": 6.0, "PBEsol": 6.9, "RPBE": 7.2, "spread": 1.2}, "perfect crystal": {"r²SCAN": 8.1, "PBEsol": 8.7, "RPBE": 8.7, "spread": 0.6}}}}, "structures": {"of": "Ge in place of Al, with one Al vacancy, at the boundary, relaxed in r²SCAN", "cell_A": [[6.8402, -4.8015, 0.0], [1.689, 9.603, 0.0], [0.0, 0.0, 28.1067]], "boundary_at_z_A": 14.05, "symbols": "Cu Cu Cu Cu Cu Cu Cu Cu Al Al Al Al Al Al Al Al Al Al Al Al Al Al Al Al Cu Cu Cu Cu Cu Cu Cu Cu Cu Cu Cu Cu Cu Cu Cu Cu Cu Cu Cu Cu Cu Cu Cu Cu Cu Cu Cu Cu Cu Cu Cu Cu Cu Cu Cu Cu Cu Cu Cu Cu Al Al Al Al Al Al Al Al Al Al Al Al Al Al Al Al Al Al Al Al Al Al Al Al Al Al Al Al Al Al Al Al Al Al Al Al Al Al Al Al Al Al Al Al Al Al Al Al Al Al Al Al Al Al Al Al Al Al Al Al Al Al Al Al Al Al Al Al Al Al Al Al Al Al Al Al Al Al Ge", "lowest_form_A": [[1.46, 2.08, 0.71], [7.63, 3.55, 1.82], [1.59, 2.34, 26.37], [3.09, 0.71, 27.65], [2.31, 6.88, 0.71], [8.48, 8.35, 1.82], [2.43, 7.14, 26.37], [3.93, 5.51, 27.65], [5.3, 4.05, 1.02], [6.82, 1.18, 1.32], [2.38, 4.43, 1.5], [3.8, 1.88, 1.7], [5.43, 0.67, 26.75], [0.71, 0.08, 27.03], [3.82, 3.08, 27.09], [7.02, 2.82, 27.39], [6.14, 8.85, 1.02], [7.67, 5.98, 1.32], [3.22, 9.23, 1.5], [4.64, 6.68, 1.7], [6.27, 5.47, 26.75], [1.55, 4.88, 27.03], [4.67, 7.88, 27.09], [7.87, 7.62, 27.39], [5.32, 0.3, 3.06], [3.81, 1.76, 4.24], [2.3, 3.22, 5.41], [8.49, 4.72, 6.58], [6.15, 1.39, 7.73], [4.65, 2.86, 8.89], [3.16, 4.3, 10.12], [0.86, 1.01, 11.36], [6.98, 2.51, 12.3], [5.46, 4.08, 13.6], [7.0, 2.56, 14.74], [0.81, 1.16, 15.85], [3.19, 4.47, 17.11], [4.7, 3.02, 18.3], [6.23, 1.56, 19.45], [0.03, 0.08, 20.62], [2.38, 3.42, 21.78], [3.9, 1.96, 22.95], [5.39, 0.52, 24.16], [7.74, 3.89, 25.31], [6.17, 5.1, 3.06], [4.65, 6.57, 4.25], [3.14, 8.03, 5.42], [9.34, 9.51, 6.57], [7.0, 6.19, 7.76], [5.48, 7.66, 8.94], [3.99, 9.12, 10.15], [1.64, 5.74, 11.25], [7.82, 7.35, 12.35], [6.28, 8.92, 13.62], [7.84, 7.47, 14.79], [1.7, 5.91, 15.82], [4.0, 9.27, 17.1], [5.53, 7.82, 18.3], [7.07, 6.36, 19.45], [0.88, 4.88, 20.6], [3.23, 8.23, 21.78], [4.74, 6.76, 22.96], [6.24, 5.33, 24.16], [8.59, 8.69, 25.31], [1.46, 2.06, 3.27], [3.85, 4.24, 3.68], [6.16, 2.62, 3.71], [8.48, 4.72, 4.02], [5.3, 0.23, 5.62], [7.65, 2.39, 5.94], [2.32, 0.76, 6.08], [4.66, 2.92, 6.35], [2.3, 3.16, 7.97], [3.8, 0.53, 8.31], [6.99, 3.71, 8.37], [0.81, 1.04, 8.75], [6.14, 1.33, 10.26], [0.8, 3.46, 10.55], [3.22, 1.83, 10.74], [5.49, 4.03, 11.03], [3.1, 4.09, 12.68], [7.88, 4.75, 13.04], [4.76, 1.72, 13.02], [3.2, 0.76, 15.08], [6.1, 0.28, 15.63], [4.68, 2.9, 15.76], [7.04, 2.66, 17.29], [4.62, 0.54, 17.77], [2.32, 2.19, 17.66], [0.0, 0.02, 18.06], [3.22, 4.57, 19.66], [0.89, 2.4, 19.96], [6.21, 4.02, 20.11], [3.87, 1.87, 20.4], [6.24, 1.64, 22.0], [4.73, 4.29, 22.35], [1.55, 1.1, 22.4], [7.72, 3.78, 22.75], [2.4, 3.49, 24.31], [7.74, 1.4, 24.6], [5.36, 3.0, 24.81], [3.06, 0.8, 25.09], [2.3, 6.86, 3.27], [4.69, 9.04, 3.68], [7.0, 7.42, 3.72], [9.32, 9.52, 4.01], [6.15, 5.04, 5.63], [8.48, 7.19, 5.94], [3.16, 5.56, 6.07], [5.49, 7.72, 6.38], [3.14, 7.98, 7.99], [4.65, 5.34, 8.31], [7.81, 8.52, 8.36], [1.66, 5.84, 8.7], [7.01, 6.16, 10.31], [1.67, 8.27, 10.59], [4.04, 6.63, 10.79], [6.33, 8.85, 11.05], [3.94, 8.97, 12.72], [8.74, 9.62, 13.11], [5.59, 6.53, 13.08], [2.38, 6.77, 13.33], [4.04, 5.5, 15.07], [2.46, 8.33, 15.41], [6.92, 5.08, 15.55], [5.52, 7.7, 15.75], [7.88, 7.48, 17.31], [5.5, 5.34, 17.75], [3.18, 6.93, 17.74], [0.9, 4.82, 18.04], [4.05, 9.36, 19.64], [1.72, 7.21, 19.98], [7.06, 8.82, 20.1], [4.72, 6.68, 20.41], [7.08, 6.45, 22.01], [5.58, 9.09, 22.35], [2.4, 5.9, 22.4], [8.57, 8.58, 22.75], [3.25, 8.3, 24.32], [8.58, 6.21, 24.61], [6.2, 7.8, 24.81], [3.91, 5.6, 25.09], [1.51, 2.2, 13.57]], "top_of_the_easiest_route_A": [[1.46, 2.08, 0.71], [7.63, 3.55, 1.82], [1.59, 2.34, 26.37], [3.09, 0.71, 27.65], [2.31, 6.88, 0.71], [8.48, 8.35, 1.82], [2.43, 7.14, 26.37], [3.93, 5.51, 27.65], [5.3, 4.05, 1.02], [6.82, 1.18, 1.32], [2.38, 4.43, 1.5], [3.8, 1.88, 1.7], [5.43, 0.67, 26.75], [0.71, 0.08, 27.03], [3.82, 3.08, 27.09], [7.02, 2.82, 27.39], [6.14, 8.85, 1.02], [7.67, 5.98, 1.32], [3.22, 9.23, 1.5], [4.64, 6.68, 1.7], [6.27, 5.47, 26.75], [1.55, 4.88, 27.03], [4.67, 7.88, 27.09], [7.87, 7.62, 27.39], [5.31, 0.27, 3.06], [3.78, 1.71, 4.24], [2.26, 3.15, 5.41], [8.44, 4.61, 6.57], [6.09, 1.27, 7.74], [4.57, 2.72, 8.92], [3.06, 4.15, 10.12], [0.69, 0.78, 11.25], [6.81, 2.27, 12.44], [5.27, 3.94, 13.6], [7.2, 2.97, 14.79], [1.09, 1.39, 15.86], [3.28, 4.64, 17.16], [4.81, 3.17, 18.33], [6.32, 1.7, 19.46], [0.12, 0.21, 20.61], [2.45, 3.52, 21.8], [3.95, 2.03, 22.95], [5.42, 0.57, 24.17], [7.76, 3.91, 25.31], [6.16, 5.07, 3.06], [4.62, 6.51, 4.24], [3.1, 7.95, 5.4], [9.28, 9.41, 6.57], [6.92, 6.06, 7.74], [5.41, 7.53, 8.89], [3.92, 8.98, 10.1], [1.57, 5.63, 11.27], [7.7, 7.12, 12.33], [6.28, 8.83, 13.52], [8.01, 7.69, 14.79], [1.85, 6.2, 15.87], [4.18, 9.45, 17.08], [5.67, 7.98, 18.28], [7.16, 6.51, 19.45], [0.96, 5.0, 20.62], [3.3, 8.33, 21.79], [4.79, 6.83, 22.96], [6.27, 5.38, 24.17], [8.61, 8.71, 25.31], [1.44, 2.02, 3.26], [3.83, 4.18, 3.68], [6.14, 2.59, 3.71], [8.46, 4.68, 4.02], [5.26, 0.16, 5.61], [7.6, 2.29, 5.94], [2.26, 0.68, 6.05], [4.61, 2.83, 6.37], [2.23, 3.04, 7.96], [3.72, 0.4, 8.27], [6.92, 3.58, 8.37], [0.74, 0.91, 8.7], [6.08, 1.19, 10.28], [0.71, 3.25, 10.5], [3.07, 1.67, 10.72], [5.41, 3.84, 11.06], [7.62, 4.61, 12.88], [3.81, 1.42, 14.1], [1.33, 1.89, 13.37], [1.77, 3.75, 15.42], [6.24, 0.59, 15.38], [4.87, 3.05, 15.89], [7.21, 2.89, 17.35], [4.82, 0.69, 17.66], [2.49, 2.3, 17.77], [0.19, 0.23, 18.05], [3.3, 4.68, 19.69], [0.98, 2.53, 19.98], [6.3, 4.17, 20.11], [3.95, 1.99, 20.4], [6.3, 1.73, 22.02], [4.8, 4.36, 22.35], [1.61, 1.19, 22.4], [7.78, 3.87, 22.75], [2.43, 3.52, 24.34], [7.76, 1.43, 24.6], [5.39, 3.05, 24.82], [3.09, 0.83, 25.08], [2.28, 6.82, 3.26], [4.67, 8.98, 3.68], [6.98, 7.39, 3.7], [9.31, 9.48, 4.02], [6.1, 4.95, 5.6], [8.44, 7.09, 5.93], [3.11, 5.48, 6.07], [5.45, 7.64, 6.36], [3.07, 7.84, 7.96], [4.58, 5.19, 8.31], [7.74, 8.4, 8.34], [1.59, 5.71, 8.71], [6.88, 5.96, 10.26], [1.56, 8.07, 10.58], [3.92, 6.52, 10.73], [6.27, 8.67, 10.98], [3.95, 8.94, 12.69], [8.6, 9.37, 12.87], [5.43, 6.46, 12.98], [2.34, 6.72, 13.34], [4.17, 5.62, 15.13], [2.74, 8.57, 15.27], [7.17, 5.35, 15.54], [5.65, 7.88, 15.73], [8.02, 7.67, 17.31], [5.62, 5.5, 17.71], [3.31, 7.15, 17.75], [0.96, 5.01, 18.06], [4.15, 9.47, 19.66], [1.82, 7.34, 19.99], [7.14, 8.97, 20.1], [4.8, 6.81, 20.39], [7.14, 6.53, 22.02], [5.64, 9.16, 22.34], [2.46, 6.0, 22.42], [8.62, 8.66, 22.75], [3.28, 8.33, 24.33], [8.61, 6.23, 24.6], [6.23, 7.85, 24.82], [3.94, 5.64, 25.08], [3.0, 3.88, 12.67]]}, "run_times": ["search for forms and paths on the learned potential PET-MAD (143 atoms): 2,745 s on 16 vCPUs (Intel Xeon).", "r²SCAN relaxations of forms, paths and saddles in the DFT code, 16 runs (143 atoms): 8 to 100 s each on one H100.", "force constants on the learned potential PET-MAD, from which DFT's optimiser starts, 12 runs (143 atoms): 49 to 131 s each on 8 vCPUs (AMD EPYC, Intel Xeon).", "search for forms and paths on the learned potential PET-MAD, 12 runs (95 to 143 atoms): 2 to 357 s each on 8 vCPUs (AMD EPYC, Intel Xeon).", "r²SCAN single point, with a search for lower electronic states, in the DFT code, 9 runs (143 atoms): 33 to 68 s each on one H100.", "PBEsol stresses of the perfect crystal, for its lattice, in the DFT code (6 atoms): 51 s on 16 vCPUs (AMD EPYC).", "PBEsol single point, with a search for lower electronic states, in the DFT code, 4 runs (143 atoms): 18 to 20 s each on one H100.", "RPBE stresses of the perfect crystal, for its lattice, in the DFT code (6 atoms): 49 s on 16 vCPUs (AMD EPYC).", "RPBE single point, with a search for lower electronic states, in the DFT code, 4 runs (143 atoms): 18 to 20 s each on one H100.", "r²SCAN single point, with a search for lower electronic states, in the DFT code (144 atoms): 30 s on one H200.", "PBEsol single point, with a search for lower electronic states, in the DFT code (144 atoms): 15 s on one H200.", "RPBE single point, with a search for lower electronic states, in the DFT code (144 atoms): 20 s on one H200.", "r²SCAN relaxations of forms, paths and saddles in the DFT code, 10 runs (95 atoms): 79 to 453 s each on 8 vCPUs (AMD EPYC 9755).", "r²SCAN single point, with a search for lower electronic states, in the DFT code, 8 runs (95 to 96 atoms): 247 to 535 s each on 8 vCPUs (AMD EPYC, AMD EPYC 9755).", "PBEsol single point, with a search for lower electronic states, in the DFT code, 4 runs (95 to 96 atoms): 120 to 143 s each on 8 vCPUs (AMD EPYC, AMD EPYC 9755).", "RPBE single point, with a search for lower electronic states, in the DFT code, 4 runs (95 to 96 atoms): 129 to 203 s each on 8 vCPUs (AMD EPYC, AMD EPYC 9755)."]}